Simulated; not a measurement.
{"formula": "YTaFe", "space_group": "P4/nmm", "property": "orbital make-up of the electronic states", "method": {"name": "r²SCAN, with Löwdin's projections of the states", "program": "our DFT code", "known_error": "In our tests on 61 crystals, our DFT code and VASP agreed within 0.05 eV on a centre and 1 point on a share nine times in ten, but another choice of orbitals often changes a share by 10 to 60% of itself, and typically moves a centre by 0.1 eV, or by 0.3 for an early metal's d and 0.7 for a metal's p."}, "notes": ["Our DFT code projects the states on free atoms' orbitals, made orthogonal by Löwdin's method, and our own script averages over energy, so counts and shares are approximate.", "A shell's centre is the mean energy of the middle 80% of its filled states, over all its element's atoms, and its marks are the means around their 10% and 90% points. Its count includes its share of the bonds, so a formally empty shell has one too.", "Energies are from the Fermi level, and states are counted down to −12 eV, or −17 for Y 4d and Ta 5d. A shell may have gaps between its marks, so its centre is a mean and needn't be a level. Weight in a distant band can pull a mark far out, and the centre too.", "Densities of states are of both spins, and are converged to about 5%, except beside narrow peaks and in dips. Those at the Fermi level are averaged over about 0.1 eV, so beside a steep edge they take in its tail.", "The rest of the states lies in shells that aren't named, such as most elements' outer s, or in no orbital, as between the atoms. Most metals' empty p shells aren't projected on, so their neighbours' counts and shares take in part of that weight.", "The d shell of Y is wide enough to take in part of the neighbours' states, so its weight in the filled states and at the Fermi level can be too high.", "These states are calculated without spin–orbit coupling, which would split Ta 5d.", "The remaining notes are on the crystal's structure and ground state.", "r²SCAN puts the magnetic metals Cr, Fe and Co too low in energy beside many of their compounds, so one that has been made can seem unstable, most of all where that element is among its competing phases.", "r²SCAN can give a metal moments that are too large, or that the real one lacks, and can choose the wrong order."], "values": {"filled_shells": {"Y 4d": {"electrons_per_atom": 2.1, "centre_eV": -1.66, "lower_mark_eV": -3.6, "upper_mark_eV": -0.2}, "Ta 5d": {"electrons_per_atom": 4.1, "centre_eV": -2.09, "lower_mark_eV": -3.6, "upper_mark_eV": -0.5}, "Fe 3d": {"electrons_per_atom": 6.9, "centre_eV": -1.86, "lower_mark_eV": -3.1, "upper_mark_eV": -0.7}}, "states_at_the_fermi_level_per_eV_per_atom": 0.77, "mean_states_per_eV_per_atom_in_ranges_from_the_fermi_level": {"−1.5 to 0 eV": 1.21, "−0.3 to 0 eV": 0.86, "0 to 0.3 eV": 0.59, "0 to 1.5 eV": 0.83}, "shares_at_the_fermi_level_percent": {"Y 4d": 36, "Ta 5d": 26, "Fe 3d": 15, "the rest": 22}, "states_at_the_fermi_level_per_eV_per_atom_of_its_element": {"Y 4d": 0.83, "Ta 5d": 0.61, "Fe 3d": 0.34}}, "structure": {"origin_choice": 2, "cell": {"a": 4.356, "c": 6.386}, "sites": [["Y", "2c", 0.25, 0.25, 0.3625], ["Ta", "2a", 0.75, 0.25, 0], ["Fe", "2c", 0.25, 0.25, 0.8059]], "relaxed_in": "r²SCAN", "starting_structure": "a calculated one from the Alexandria database"}, "ground_state": {"method": "r²SCAN", "program": "our DFT code", "energy_above_hull_meV_per_atom": 179, "magnetic_order": "antiferromagnetic"}, "notes_on_the_results": {"notes": ["Within 1.5 eV of the Fermi level the density of states, per eV and atom and averaged over about 0.1 eV, is highest (2.09) at −1.30 eV. It stays above half of that from −2.38 to −1.07 eV, which reaches beyond those 1.5 eV. Within 1.5 eV of the Fermi level it is lowest (0.36) at +0.50 eV."]}, "run_times": {"this_property": ["Our DFT code, r²SCAN single point with density of states (6 atoms, 384 k-points, 2,475-point k-mesh for the density of states, spin-polarised): 74 s on 16 vCPUs (Intel Xeon)."]}}